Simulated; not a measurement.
{"formula": "Sr2SnVO6", "space_group": "P2_1/c", "property": "surface energy and band edges", "of": {"face": "(0 0 1)", "terminations": ["Sr2O2, with 2 O at 1.78 Å beneath it as cut", "2 O, with SnV at 0.21 Å beneath it as cut"]}, "method": {"name": "r²SCAN+U (U = 1 eV on V) on a slab, with HSE06 for the band edges that are marked so", "program": "dft", "known_error": "Magnets with a gap are untested, and on ten faces of other crystals ionisation energies were on average 0.8 eV too low in r²SCAN and 0.4 eV off in HSE06, and up to 1.7 and 1.1 too low. No slab in those tests had a U."}, "notes": ["The slab was started in the crystal's magnetic order, and no other was tried at the face.", "The band edges are the crystal's own, and leave out the face's states in the gap, which either side may hold.", "The moments are sizes, for each element's outermost atoms, however deep those lie. Each is within a sphere whose radius is about 0.4 of its atom's shortest bond, so a change in that bond at the face changes the value by that alone.", "The cut breaks 25.6 Sr–O (2.58 to 3.09 Å), 3.2 Sn–O (2.04 Å) and 3.2 V–O (1.98 Å) bonds per nm², for the two new faces together.", "The slab's two sides differ, so its energy and stress are their means, and any pair of numbers is in the order of the terminations.", "The slab is bare and stoichiometric. A learned potential (PET-OMat) chose its cut and starting positions, from which r²SCAN+U relaxed it, with its middle held. A reconstruction may have been missed.", "The values leave out spin–orbit coupling.", "The remaining notes are on the crystal's structure and ground state.", "r²SCAN+U can choose the wrong magnetic order, or give one to a crystal that really has none.", "A U can give moments to a compound with one d electron that really has none, as it does the metal SrVO₃, and VO₂, whose ions really pair."], "caution": "Some of these results are doubtful; see the notes after them.", "values": {"mean_surface_energy_J_per_m2": 1.19, "ionisation_energy_eV": [2.66, 4.88], "electron_affinity_eV": [1.55, 3.76], "ionisation_energy_hse06_eV": [3.71, 5.9], "electron_affinity_hse06_eV": [0.94, 3.13], "filled_surface_states_above_valence_top_eV": 0.18, "empty_surface_states_below_conduction_bottom_eV": 0.26, "mean_tensile_surface_stress_averaged_over_directions_N_per_m": 1.4, "outer_atoms_move_out_from_slab_middle_A": [{"O": {"least": -0.1, "greatest": 0.03}, "Sr": -0.23}, {"O": {"least": -0.23, "greatest": 0.05}}], "moment_within_spheres_of_topmost_atoms_μB": [{"V": 0.77}, {"V": 0.78}], "their_moment_within_spheres_in_the_crystal_μB": [{"V": 0.8}, {"V": 0.8}]}, "structure": {"cell": {"a": 5.597, "b": 5.574, "c": 9.701, "beta": 124.97}, "sites": [["Sr", "4e", 0.2533, 0.0103, 0.7509], ["Sn", "2a", 0, 0, 0], ["V", "2d", 0.5, 0, 0.5], ["O", "4e", 0.2036, 0.0047, 0.2539], ["O", "4e", 0.2735, 0.723, 0.0237], ["O", "4e", 0.2977, 0.2382, 0.0285]], "relaxed_in": "r²SCAN+U (U = 1 eV on V)", "starting_structure": "a calculated one from the Alexandria database", "slab": {"atoms": 60, "thickness_A": 23.8, "surface_cell": {"a": 5.57, "b": 5.6, "gamma": 90.0}}}, "ground_state": {"method": "r²SCAN+U", "program": "dft", "energy_above_hull_meV_per_atom": 49, "magnetic_order": "ferromagnetic"}, "notes_on_the_results": {"notes": ["In HSE06 the crystal and the slab may have their open shells in different states, so its band edges are less sure.", "In the slab's middle, the orbitals that have a U started from the crystal's own filling. Near its faces they went on from a thinner slab's, which had started from that too. The free atoms were slightly shaken. Some or all of the outer V ions ended in another filling than the crystal's. The outer ions' other fillings weren't searched, and one may lie lower."]}, "run_times": {"this_property": ["The learned potential PET-OMat, first guess at the structure, which DFT may not use (20 atoms): 11 s on 4 vCPUs (Intel Xeon).", "The learned potential PET-OMat, screening and relaxations of candidate slabs, 4 runs (at most 96 atoms): from 90 s (1 face) to 5.4 min (14 faces) on 16 vCPUs (AMD EPYC), summing to 12 min.", "r²SCAN+U relaxation in a fixed cell, 11 runs (spin-polarised): from 38 s (20 atoms, 54 k-points, 6 steps) to 7.0 min (120 atoms, 6 k-points, cell with vacuum, 9 steps) on 16 vCPUs, summing to 27 min.", "r²SCAN+U single point (20 atoms, 54 k-points, spin-polarised): 21 s on 4 vCPUs (AMD EPYC).", "r²SCAN+U single point, 14 runs (spin-polarised): from 10 s (20 atoms, 60 k-points) to 3.0 min (60 atoms, 24 k-points, cell with vacuum) on 16 vCPUs, summing to 17 min.", "r²SCAN+U single point with band energies, 3 runs (spin-polarised, cell with vacuum): from 3.4 min (60 atoms, 16 k-points, bands at 38 k-points) to 7.3 min (120 atoms, 6 k-points, bands at 17 k-points) on 16 vCPUs (AMD EPYC), summing to 15 min.", "r²SCAN+U single point with band energies (20 atoms, 36 k-points, bands at 1 k-point, spin-polarised): 18 s on 4 vCPUs (AMD EPYC).", "HSE06 single point with band energies (20 atoms, 36 k-points, bands at 5 k-points, spin-polarised): 63 s on 16 vCPUs (AMD EPYC).", "HSE06 single point (80 atoms, 4 k-points, spin-polarised, cell with vacuum): 2.8 h on 32 vCPUs (AMD EPYC).", "HSE06 single point, 2 runs (40 atoms, 9 k-points, spin-polarised, cell with vacuum): 30 to 37 min each on 16 vCPUs (AMD EPYC).", "Together these used 126 vCPU-hours.", "These runs were for 4 cuts of its faces together."]}}